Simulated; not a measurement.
{"formula": "ZnGa2GeN4", "space_group": "I-42m", "property": "point defect", "of": {"defect": "Ga on Ge's site"}, "method": {"name": "HSE06 supercell at one k-point, with the atoms held where r²SCAN left them after a search in PBEsol, and corrected for its size", "program": "VASP 6.6.1, with our DFT code for the band gap and the permittivities, and pydefect 0.10.1 for the correction", "known_error": "This sort of defect wasn't checked systematically, but donors' levels deeper than 0.1 eV were 0.3 eV from measured ones on average, and anion vacancies' 0.5 eV; it binds localised holes less deeply than our study in r²SCAN, by up to 2 eV in the widest gaps."}, "notes": ["Charges from +1 to −1 were calculated, in a supercell of 80 atoms whose images lie 10.0 Å apart. There, at one mean-value k-point, away from Γ, VASP relaxed nine defect structures with PBEsol, and then, with r²SCAN, the best at each charge that the defect held. A relaxation stops, often at its first step in the second functional, once it is predicted to gain under 4 meV more in the first or 8 meV in the second, and that gain is counted. One that runs out of steps may have up to 50 meV left. The size correction (after Kumagai and Oba) uses a static permittivity of 9.9 to 10.1 by axis.", "Only the nearest neighbours are listed, so longer bonds may be left out.", "The remaining notes are on the crystal's structure and ground state.", "The gap in r²SCAN is typically 20 to 30% too narrow, by our tests."], "caution": "Some of these results are doubtful; see the notes after them.", "structure": {"cell": {"a": 4.524, "c": 8.867}, "sites": [["Zn", "2a", 0, 0, 0], ["Ga", "4d", 0, 0.5, 0.25], ["Ge", "2b", 0, 0, 0.5], ["N", "8i", 0.234, 0.234, 0.3748]], "relaxed_in": "r²SCAN", "starting_structure": "a calculated one from the Alexandria database"}, "values": {"host_band_gap_eV": 2.99, "stable_charges": [0, -1], "further_charges_may_be_stable": true, "transition_levels": [{"charges": "0/-1", "above_valence_band_eV": 0.31, "below_conduction_band_eV": 2.68}]}, "ground_state": {"method": "r²SCAN", "program": "our DFT code", "energy_above_hull_meV_per_atom": 6, "magnetic_order": "none"}, "notes_on_the_results": {"notes": ["VASP then ran HSE06 on four of the defect's structures and on the perfect cell, with the atoms held. Those are the states that were stable in r²SCAN or might become so, and the hybrid hasn't tested any other charge. The valence-band top is the perfect cell's highest level, moved by r²SCAN's step from its k-point to the true top, and the gap of 3.0 eV is HSE06's by our DFT code.", "As the Fermi level rises through the gap, the defect's charge goes from 0 to −1. (0/−1) lies 0.31 eV above the valence-band top and 2.68 eV below the conduction-band bottom. No positive state was found to be stable in the gap (but no starting structure put a second hole into the first one's distortion).", "Counting from the valence-band top, the study from r²SCAN's energies, in the same gap, has (0/−1) at 0.43 eV. That study's energy at a charge of 0 isn't plain r²SCAN's, whose self-interaction tends to spread a carrier. The trapped hole's energy is taken from its orbital, as calculated in the same structure without that carrier.", "At a charge of −1, it has 4 N at 1.94 Å, where Ge had 4 N at 1.86 Å. At a charge of 0, with one unpaired electron and 56% of the atoms' spin on two N, it has 4 N at 1.91 to 1.96 Å, where Ge had 4 N at 1.86 Å.", "With self-interaction taken out, the study in r²SCAN traps a hole 0.43 eV from the valence-band top, at a charge of 0. Methods can differ by half an eV or more on such a carrier, even on one structure.", "These further numbers aren't settled. Another state at a charge of 0 isn't counted, since a carrier has a wide orbital, which in so small a cell gains too much by exchange with itself. If it is counted, then by HSE06's own states, at +1, 0 and −1, (0/−1) lies 0.32 eV above the valence-band top. The energy of so spread a hole depends on the cell. At its one k-point, the perfect crystal's highest filled level lies 0.15 eV below the valence-band top, and the hole gains up to 0.14 eV by exchange with itself.", "HSE06 often makes so wide a gap too narrow, by a few tenths of an eV or, in the widest, by over 2 eV, so levels may lie further from one edge or both than is given, and one just inside the true gap may be missed."]}, "run_times": {"this_property": ["Our DFT code, r²SCAN single point (8 atoms, 5×5×5 k-mesh): 7 s on 4 vCPUs (AMD EPYC).", "Our DFT code, HSE06 single point (8 atoms, 5×5×5 k-mesh): 13 s on 16 vCPUs (AMD EPYC).", "Our DFT code, r²SCAN single point with band energies (8 atoms, 245 k-points, bands at 4 k-points): 8 s on 4 vCPUs (AMD EPYC).", "Our DFT code, r²SCAN DFPT Γ-point phonons, permittivity and Born charges with their ground state (8 atoms, 147 k-points, further k-points of its own for the field's response): 83 s on 4 vCPUs (Intel Xeon Platinum 8488C).", "pydefect, finite-size charge corrections, 13 runs: 2 to 3 s each on 4 vCPUs, summing to 32 s.", "Its runs, timed or not, include those on the perfect crystal, and the semilocal search for the defect's structures."]}}